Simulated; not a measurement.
{"formula": "SnSe", "space_group": "Pnma", "property": "the elastic constants, and the bulk, shear and Young's moduli", "method": {"name": "small strains, starting from the crystal as relaxed in vdW-DF2", "program": "VASP 6.6.1", "run_in": "vdW-DF2", "as_run": ["VASP strained the relaxed crystal, in vdW-DF2."], "by_quantity": ["bulk modulus: vdW-DF2, Hill's mean"], "in_general": "The cell is strained slightly along each independent direction, its atoms are relaxed, and the elastic constants are read from the stresses, in the ground state's own method and magnetic order. The moduli are Hill's means for a dense polycrystal at 0 K. They say how a perfect crystal gives at first, and nothing of when it yields or breaks. Our DFT code, VASP or ABINIT gives the forces and stresses, and our own scripts fit the constants to them. Outside our DFT code they also relax the atoms, and they correct VASP's stress for its cutoff."}, "notes": ["VASP strained the relaxed crystal, in vdW-DF2."], "caution": "Some of these results are doubtful; see the notes after them.", "structure": {"cell": {"a": 12.537, "b": 4.323, "c": 4.902}, "sites": [["Sn", "4c", 0.1276, 0.25, 0.1574], ["Se", "4c", 0.3523, 0.25, 0.0431]], "relaxed_in": "vdW-DF2", "starting_structure": "a calculated one from the Materials Project"}, "values": {"bulk_modulus_in_GPa": 18, "shear_modulus_in_GPa": 9, "Young's_modulus_in_GPa": 22}, "notes_on_the_results": {"notes": ["Elastic constants in GPa (atoms relaxed under strains of about 1%, x along a and y in the plane of a and b): C₁₁ = 27.3, C₁₂ = 6.0, C₁₃ = 8.4, C₂₂ = 50.1, C₂₃ = 21.0, C₃₃ = 22.2, C₄₄ = 17.9, C₅₅ = 7.0, C₆₆ = 4.5.", "A polycrystal, by Hill's mean: bulk modulus 17.6 GPa, shear modulus 8.7 GPa, Young's modulus 22.3 GPa, Poisson's ratio 0.29. The crystal is so anisotropic that the mean is only a rough guide, since Reuss's and Voigt's bounds put the shear modulus between 7.2 and 10.2 GPa."]}, "run_times": {"this_calculation": ["The learned potential PET-OMat, finite-difference Hessian to precondition DFT's relaxation, 7 runs (8 atoms): 11 to 12 s each on 4 vCPUs (AMD EPYC), summing to 80 s.", "VASP, vdW-DF2 relaxation in a fixed cell for the elastic constants, 7 runs (8 atoms, 72 k-points): from 1.8 min (2 steps) to 23 min (5 steps) on 16 vCPUs (AMD EPYC), summing to 46 min.", "Together these used 12 vCPU-hours."]}}